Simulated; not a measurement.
{"formula": "CsLa(CO3)2", "space_group": "C2/c", "property": "effective masses", "method": {"name": "r²SCAN without spin–orbit coupling or phonons, as the bare bands' conductivity masses, averaged over each edge's carriers at 300 K", "program": "The DFT code and BoltzTraP2 26.3.1", "known_error": "We have no test on bands as narrow as its holes', whose masses depend strongly on the functional, and whose real carriers often hop as small polarons, while in our tests the electrons' masses of 12 semiconductors were 8% off HSE06's."}, "notes": ["A carrier's mass is the harmonic mean over directions.", "The distance to the next band is the least at one k-point, among the states within 0.1 eV of the edge.", "Coordinates of k are in the reciprocal axes of the conventional cell.", "The remaining notes are on the crystal's structure and ground state.", "The gap in r²SCAN is typically 20 to 30% too narrow, by our tests."], "caution": "The crystal's structure or ground state is in some doubt; see the notes after the results.", "values": {"electron_mass_mₑ": 2.7, "electron_masses_by_direction_mₑ": {"normal to the bc plane": 1.6, "along b": 3.6, "along c": 5.2}, "electron_density_of_states_mass_mₑ": 2.5, "effective_density_of_conduction_states_at_300_K_per_cm3": 9.9e+19, "conduction_bottom_at": "zone-boundary point k = (0, 1, 0)", "distance_to_the_next_conduction_band_eV": 0.12, "hole_mass_mₑ": 6.8, "hole_masses_by_direction_mₑ": {"at 6° from the normal to the ab plane": 3.2, "at 6° from a": 15, "along b": 16}, "hole_density_of_states_mass_mₑ": 8.1, "effective_density_of_valence_states_at_300_K_per_cm3": 5.8e+20, "valence_top_at": "zone-boundary point k = (0, 1, 0)", "distance_to_the_next_valence_band_eV": 0.08}, "structure": {"cell": {"a": 9.294, "b": 9.745, "c": 7.517, "beta": 111.71}, "sites": [["Cs", "4e", 0, 0.1088, 0.25], ["La", "4e", 0, 0.604, 0.25], ["C", "8f", 0.2236, 0.3809, 0.2483], ["O", "8f", 0.0896, 0.3838, 0.1069], ["O", "8f", 0.1775, 0.2123, 0.7398], ["O", "8f", 0.2499, 0.0246, 0.6247]], "relaxed_in": "r²SCAN", "starting_structure": "a calculated one from the Alexandria database"}, "ground_state": {"method": "r²SCAN", "program": "dft", "energy_above_hull_meV_per_atom": 7, "magnetic_order": "none"}, "notes_on_the_results": {"notes": ["The remaining notes are on the crystal's structure and ground state.", "The crystal lies 7 meV per atom above another structure of this formula, one built by analogy with a form of CsPrC₂O₆, in space group P-1."]}, "run_times": {"this_property": ["r²SCAN single point with band energies, 5 runs (20 atoms, 36 k-points): from 10 s (bands at 55 k-points) to 23 s (bands at 320 k-points) on 16 vCPUs (AMD EPYC), summing to 87 s.", "BoltzTraP2, band interpolation and Boltzmann transport (20 atoms, 16 bands, 394 irreducible k-points): 7 s on 4 vCPUs (AMD EPYC).", "Together these used 24 vCPU-minutes."]}}